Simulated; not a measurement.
{"formula": "CH3NH3SnCl3", "space_group": "Pm", "property": "refractive index and optical absorption", "method": {"name": "r²SCAN+rVV10 by independent particles, moved to HSE06's gap, without excitons, local fields, phonons or spin–orbit coupling", "program": "dft", "known_error": "In our tests on 54 crystals with direct gaps over 1.2 eV, it missed the refractive index measured below the gap by 3% on average, while Abbe numbers were about a quarter too high, and absorption near the edge was often only half the measured."}, "notes": ["Local fields would lower the index and the absorption most for light polarised perpendicular to its chains.", "The onsets share the error of HSE06's gap. In our tests on 150 semiconductors to which it gave 1 to 4 eV, HSE06 missed the measured gap by 0.3 eV on average, and was up to about 1 eV too narrow in ionic ones.", "If this is a halide perovskite, its gap with the coupling is far too narrow: in our tests by 0.5 eV with germanium, and in static cubic cells by 1.1 to 2.1 with tin and 1.5 with lead.", "Coordinates of k are in the reciprocal axes of the conventional cell.", "The remaining notes are on the crystal's structure and ground state.", "The gap in r²SCAN+rVV10 is typically 20 to 30% too narrow, by our tests.", "With spin–orbit coupling a gap in r²SCAN+rVV10 is usually too narrow, so it needn't be nearer the real one than the gap without."], "caution": "Some of these results are doubtful; see the notes after them.", "structure": {"cell": {"a": 5.713, "b": 5.508, "c": 5.721, "beta": 98.62}, "sites": [["N", "1a", 0, 0, 0], ["H", "1a", -0.0405, 0, 0.8197], ["H", "1a", 0.8418, 0, 0.3081], ["H", "2c", 0.1023, 0.1515, 0.0473], ["H", "2c", 0.6823, 0.1624, 1.0657], ["Sn", "1b", 0.364, 0.5, 0.6018], ["C", "1a", 0.785, 0, 0.1182], ["Cl", "1a", 0.3388, 0, 0.5656], ["Cl", "1b", 0.3052, 0.5, 0.144], ["Cl", "1b", 0.9148, 0.5, 0.5916]], "relaxed_in": "r²SCAN+rVV10", "starting_structure": "a calculated one from the Materials Project"}, "values": {"refractive_index_at_long_wavelengths": 1.95, "electronic_permittivity": 3.82, "refractive_index_at_589_nm": 2.09, "refractive_index_at_589_nm_by_polarisation": {"at 32° from c": 1.97, "at 23° from a": 2.08, "along b": 2.2}, "birefringence_at_long_wavelengths": 0.152, "birefringence_at_589_nm": 0.227, "abbe_number": 7.5, "onset_of_direct_absorption_at_1_per_μm_eV": 2.79, "onset_above_band_gap_eV": 0.02, "onset_of_direct_absorption_at_10_per_μm_eV": 3.19, "direct_absorption_at_589_nm_per_μm": 0, "efficiency_of_an_ideal_solar_cell_0.5_μm_thick_by_direct_absorption_percent": 7.1}, "ground_state": {"method": "r²SCAN+rVV10", "program": "dft", "energy_above_hull_meV_per_atom": 44, "magnetic_order": "none"}, "notes_on_the_results": {"notes": ["Every transition is moved up by 0.38 eV, which makes the least direct gap 2.78 eV, as in HSE06. That is also its band gap.", "The transition across r²SCAN+rVV10's least direct gap, at the zone-boundary point k = (0.5, 0.5, −0.5), is allowed: its Kane energy 2|p|²/m is 2.87 eV, as a mean over polarisations.", "Some polarisation reaches 1 per μm at 2.78 eV, and at 2.94 eV all of them do, a spread of 0.17 eV. The first polarisation lies along b and the last at 44° from a, 90° apart.", "Up to 10 eV, the mean ε₂, smoothed by 0.1 eV, has peaks of 3.7 at 3.9 eV and 2.6 at 6.5 eV.", "Sunlight (AM1.5G) offers 3.3 mA/cm² above the band gap of 2.78 eV, of which a film 500 nm thick on a mirror, with no reflection at its front, absorbs 3.1. With only the radiative loss of a perfect absorber with that gap, a film's efficiency would be 7.1%.", "Spin–orbit coupling, which is left out, narrows the least direct gap by 0.17 eV, and may move the onsets by as much. The Abbe number would be lower, with the edge so near to blue light.", "The remaining notes are on the crystal's structure and ground state.", "The crystal's relaxation moved far from the starting structure."]}, "run_times": {"this_property": ["HSE06 single point with band energies (12 atoms, 54 k-points, bands at 3 k-points): 20 s on 16 vCPUs (Intel Xeon).", "r²SCAN+rVV10 single point with independent-particle optics (12 atoms, 90 k-points, 63 bands, k·p interpolation between the k-points): 50 s on 4 vCPUs (Intel Xeon).", "r²SCAN+rVV10 single point with independent-particle optics (12 atoms, 90 k-points, 1 k-point for the optics, 18 empty bands): 33 s on 4 vCPUs (Intel Xeon).", "Together these used 11 vCPU-minutes."]}}